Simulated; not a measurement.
{"formula": "Cs3Sc2CrTe6", "space_group": "C2/m", "property": "electric field gradients and quadrupole couplings", "method": {"name": "r²SCAN+rVV10", "program": "dft", "known_error": "In our tests on 74 crystals, none a known magnet or with a U, 83 quadrupole couplings lay typically 10% from the measured ones, but small ones can be far off, and in four salts with nearly degenerate d orbitals Fe's Mössbauer splittings were mostly 1.6 to 3 times too large."}, "notes": ["The gradients are for atoms at rest. Vzz is the tensor's principal value of largest size. A coupling is the size of eQVzz/h, for the isotope's tabulated quadrupole moment Q (Stone, IAEA, INDC(NDS)-0833, 2021). A site's number counts its element's sites in the structure's order.", "Spin–orbit coupling is left out, which can move the gradients at and beside Te. In our tests it moved some heavy elements' by next to nothing, and Bi's in Bi₂Se₃ by over half.", "The gradients are those of the magnetic state, whose order, uneven filling of the orbitals or slight distortion can give a site a gradient or an asymmetry that the structure's symmetry forbids. Where it makes a site's atoms differ, the largest is given. An NQR line leaves out the hyperfine field of that order, which would split it.", "The remaining notes are on the crystal's structure and ground state.", "Without a U, the gap in r²SCAN+rVV10 of a compound with moments on an open d shell can be several times too narrow.", "With spin–orbit coupling a gap in r²SCAN+rVV10 is usually too narrow, so it needn't be nearer the real one than the gap without.", "r²SCAN+rVV10 can choose the wrong magnetic order, or give one to a crystal that really has none."], "caution": "Some of these results are doubtful; see the notes after them.", "structure": {"cell": {"a": 7.384, "b": 12.795, "c": 9.081, "beta": 105.75}, "sites": [["Cs", "2a", 0, 0, 0], ["Cs", "4g", 0, 0.3273, 0], ["Sc", "4h", 0, 0.1661, 0.5], ["Cr", "2d", 0, 0.5, 0.5], ["Te", "4i", 0.2399, 0, 0.6793], ["Te", "8j", 0.2187, 0.34, 0.6764]], "relaxed_in": "r²SCAN+rVV10", "starting_structure": "a calculated one from the Alexandria database"}, "values": {"sites": {"Cs1": {"Vzz_1e21_V_per_m2": -14.3, "asymmetry": 0.03, "isotope": "133Cs", "quadrupole_coupling_size_MHz": 1.18, "highest_NQR_line_MHz": 0.254}, "Cs2": {"Vzz_1e21_V_per_m2": -14.0, "asymmetry": 0.04, "isotope": "133Cs", "quadrupole_coupling_size_MHz": 1.16, "highest_NQR_line_MHz": 0.248}, "Sc": {"Vzz_1e21_V_per_m2": 0.4, "asymmetry": 0.25, "Vzz_axis": "at 56° to its shortest bond (to Te)", "isotope": "45Sc", "quadrupole_coupling_size_MHz": 2.15, "highest_NQR_line_MHz": 0.458}, "Cr": {"Vzz_1e21_V_per_m2": 0.3, "asymmetry": 0.8, "isotope": "53Cr", "quadrupole_coupling_size_MHz": 1.09, "highest_NQR_line_MHz": 0.599}, "Te1": {"Vzz_1e21_V_per_m2": 13.2, "asymmetry": 0.22}, "Te2": {"Vzz_1e21_V_per_m2": 13.3, "asymmetry": 0.29}}}, "ground_state": {"method": "r²SCAN+rVV10", "program": "dft", "energy_above_hull_meV_per_atom": 21, "magnetic_order": "ferromagnetic", "kind_of_order_is_decided_in_this_method": false}, "notes_on_the_results": {"notes": ["Where the asymmetry is near 1, Vzz's sign and axis say little.", "The remaining notes are on the crystal's structure and ground state.", "The magnetic order is undecided, since the lowest states are too close to rank with confidence.", "The gap depends on the order: in r²SCAN+rVV10 and on the same k-points, another state, with opposed spins and no net moment, has a gap that is 0.10 eV wider."]}, "run_times": {"this_property": ["r²SCAN+rVV10 single point with electric field gradients (12 atoms, 100 k-points, spin-polarised): 65 s on 16 vCPUs (Intel Xeon)."]}}